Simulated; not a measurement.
{"formula": "CoIr5", "space_group": "Cmmm", "property": "electric field gradients and quadrupole couplings", "method": {"name": "r²SCAN", "program": "dft", "known_error": "These runs use the DFT code's usual PAW data, as the ground state did."}, "notes": ["The gradients are for atoms at rest. Vzz is the tensor's principal value of largest size. A coupling is the size of eQVzz/h, for the isotope's tabulated quadrupole moment Q (Stone, IAEA, INDC(NDS)-0833, 2021). A site's number counts its element's sites in the structure's order.", "Spin–orbit coupling is left out, which can move the gradients at and beside Ir. In our tests it moved some heavy elements' by next to nothing, and Bi's in Bi₂Se₃ by over half.", "The gradients are those of the magnetic state, whose order, uneven filling of the orbitals or slight distortion can give a site a gradient or an asymmetry that the structure's symmetry forbids. Where it makes a site's atoms differ, the largest is given. An NQR line leaves out the hyperfine field of that order, which would split it.", "The remaining notes are on the crystal's structure and ground state.", "r²SCAN puts the magnetic metals Cr, Fe and Co too low in energy beside many of their compounds, so one that has been made can seem unstable, most of all where that element is among its competing phases.", "r²SCAN can give a metal moments that are too large, or that the real one lacks, and can choose the wrong order."], "caution": "Some of these results are doubtful; see the notes after them.", "values": {"sites": {"Co": {"Vzz_1e21_V_per_m2": 2.74, "asymmetry": 0.47, "isotope": "59Co", "quadrupole_coupling_size_MHz": 27.8, "highest_NQR_line_MHz": 5.83}, "Ir1": {"Vzz_1e21_V_per_m2": -7.78, "asymmetry": 0.13, "Vzz_axis": "along b", "isotope": "191Ir", "quadrupole_coupling_size_MHz": 154, "highest_NQR_line_MHz": 77.0}, "Ir2": {"Vzz_1e21_V_per_m2": -4.89, "asymmetry": 0.18, "Vzz_axis": "along c", "isotope": "191Ir", "quadrupole_coupling_size_MHz": 96.5, "highest_NQR_line_MHz": 48.5}, "Ir3": {"Vzz_1e21_V_per_m2": -3.94, "asymmetry": 0.1, "Vzz_axis": "along a", "isotope": "191Ir", "quadrupole_coupling_size_MHz": 77.6, "highest_NQR_line_MHz": 38.9}}}, "structure": {"cell": {"a": 3.813, "b": 11.408, "c": 3.798}, "sites": [["Co", "2a", 0, 0, 0], ["Ir", "2c", 0.5, 0, 0.5], ["Ir", "4i", 0, 0.3322, 0], ["Ir", "4j", 0, 0.1639, 0.5]], "relaxed_in": "r²SCAN", "starting_structure": "a calculated one from the Alexandria database"}, "ground_state": {"method": "r²SCAN", "program": "dft", "energy_above_hull_meV_per_atom": 15, "magnetic_order": "antiferromagnetic"}, "notes_on_the_results": {"notes": ["At Ir2, a coarser mesh of k-points changes the gradient by 6%.", "At Ir3, a coarser mesh of k-points changes the gradient by 6%.", "By Löwdin's projections in the DFT code, Ir1's d orbitals hold 7.90 electrons, and dxy + dx²−y² − (dxz + dyz)/2 − dz² is +0.08, with z along the axis of Vzz; Ir2's d orbitals hold 7.86 electrons, and dxy + dx²−y² − (dxz + dyz)/2 − dz² is +0.01, with z along the axis of Vzz; Ir3's d orbitals hold 7.91 electrons, and dxy + dx²−y² − (dxz + dyz)/2 − dz² is +0.03, with z along the axis of Vzz. These counts move charge from anions to cations, so they compare only between sites with like neighbours, and to about 0.03 electron. A positive imbalance makes Vzz more positive, but uneven p orbitals, which aren't counted, often outweigh it.", "The gradient at Ir1, Ir2 and Ir3 is less sure than the known error says.", "At Co, a coarser mesh of k-points may change the gradient by up to a quarter, or by 0.04 × 10²¹ V/m² where it is small."]}, "run_times": {"this_property": ["r²SCAN single point with electric field gradients (12 atoms, 1,152 k-points, spin-polarised): 98 s on 16 vCPUs (Intel Xeon).", "r²SCAN single point with electric field gradients on a coarser k-mesh as a check (12 atoms, 540 k-points, spin-polarised): 3.1 min on 4 vCPUs (Intel Xeon).", "r²SCAN single point (12 atoms, 540 k-points, spin-polarised): 32 s on 16 vCPUs (Intel Xeon).", "Together these used 47 vCPU-minutes."]}}